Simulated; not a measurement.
{"material": "amorphous SiO₂/largely crystalline HfO₂ with an oxide layer of 50% Li and 50% P", "family": "dipole layers between amorphous silica and largely crystalline hafnia", "design": {"dopant": "Li", "codopant": "P", "share": 50}, "added_cations_1e14_per_cm2": {"Li": 3.63, "P": 3.63}, "method": "Learned potentials made this structure. NEP89 quenched the two films, and PET-MAD relaxed them, and then, with every mass set to 25 u, melted the middle of the stack at 5000 K, held it at 3200 K for 4.5 ps, cooled it to 1400 K in 9 ps and then to 100 K, and relaxed it. r²SCAN at 500 eV (PAW, Γ point, dipole correction) then relaxed it for up to 12 steps, towards 0.12 eV/Å. Atoms tagged 0 stayed where the potentials put them, and those tagged 2 moved as one body. The undoped stacks' and crystalline oxides' values were calculated beforehand in the DFT code, with the same PAW files. A threshold shift is the vacuum step of a blank, which is the same stack with a layer of HfO₂, less this stack's. In trials with P alone, no chain of bonds joined the silica to the hafnia in 3 of 16 cells. The shift of such a cell is that of two separate faces with the oxide between them, and not of a bonded gate stack.", "check_against_measurements": "This method missed its check: for six elements, differences between mean shifts were 0.32 V off, where 0.25 was allowed and predicting no change gives 0.44. That supports a large change's direction, and not its size. The other quantities are unchecked. No measured shift was compared for Li. No measured shift was compared for P.", "limits": "There is no silicon channel, gate metal or fixed charge, and the layer was put at the interface by hand. The potentials have no explicit long-range electrostatics. PET-MAD's energies favour large dipoles more than r²SCAN's do, so it probably exaggerates differences between layers. The slab's free faces can set its gap. The melt's height is fixed by an assumed volume for each oxide, which the added thickness mostly repeats.", "note": "This is one small glass. Its step scatters from glass to glass by 0.6 to 1.2 V, depending on the layer, so only the mean of many is a prediction. A state's shares are as the DFT code divides it among the atoms, and another division would give other shares.", "zero_of_the_shifts": "The blank only adds HfO₂ to HfO₂, which should shift nothing, yet its vacuum step lies 0.26 ± 0.05 V from that of the stack with no layer, for an unknown cause. So the zero of these shifts is unsure by about that much, and those from the blank were mostly more negative than the measured ones.", "threshold_shift_of_all_cells_V": {"mean": -0.717, "standard_error": 0.1, "cells": 127, "mean_from_the_stack_with_no_layer": -0.445}, "r2SCAN": {"vacuum_step_hafnia_less_silica_eV": -0.823, "slab_gap_eV": 4.408, "highest_filled_state_shares": {"O": 0.94, "Si": 0.0, "Hf": 0.04, "P": 0.01, "Li": 0.01}, "lowest_empty_state_shares": {"O": 0.4, "Si": 0.0, "Hf": 0.6, "P": 0.0, "Li": 0.0}, "threshold_shift_V": -0.572, "largest_force_left_eV_per_angstrom": 0.169, "dopants": {"Li": {"effective_coordination_number": 3.05, "oxygen_bond_angstrom": 1.96, "share_of_its_oxygens_on_Si": 0.08, "share_of_its_oxygens_on_Hf": 0.77}, "P": {"effective_coordination_number": 3.9, "oxygen_bond_angstrom": 1.537, "share_of_its_oxygens_on_Si": 0.19, "share_of_its_oxygens_on_Hf": 0.62}}, "Si_O_Si_bridges": 46, "oxygens_on_one_Si": 4, "O_O_bonds": 0}, "structure_from_the_learned_potentials": {"cell_angstrom": [10.5, 10.5, 29.0], "elements": "O O Si O Si O O O O O Si Si O O O O O O O Si O O Si O O O O O Si O O O O Si O Si O Si O O Si O O O Si O O O Si O Si Si Si Si Si O O O O O O O O O Si Si Si Si O Si O Si O O O Hf O O O O O O O Hf Hf O O O O O Hf Hf O O O O O O Hf Hf O O Hf O Hf O O Hf Hf O Hf Hf O O Hf O Hf O O Hf O O O O O O Hf O Hf O O Hf O O O Hf O Hf Hf O O Hf Hf O P Li O P O O O O O Li Li O Li O O P O O O P", "tags": "11101100100001111100010011001010101110101001101101000000001100000111111121221212111222211121221111211111122112211222122221212222112211121122211211111111111111111111", "positions_angstrom": [[10.31, 4.155, 14.576], [10.139, 4.72, 9.47], [1.295, 0.655, 9.299], [2.556, 7.418, 8.729], [0.497, 3.098, 13.613], [7.148, 1.7, 12.598], [2.048, 0.667, 7.902], [3.734, 3.728, 5.968], [1.286, 9.623, 9.846], [0.396, 8.59, 7.684], [4.088, 7.032, 8.379], [5.14, 9.681, 6.85], [4.251, 5.845, 7.291], [1.48, 2.157, 14.501], [3.776, 9.942, 10.962], [8.108, 4.12, 12.347], [0.089, 7.358, 9.804], [0.571, 5.8, 11.698], [7.866, 5.01, 7.579], [4.957, 4.532, 6.653], [5.914, 10.472, 8.051], [8.191, 10.485, 9.402], [1.022, 4.642, 8.542], [4.654, 8.32, 7.589], [8.848, 2.197, 10.703], [6.206, 8.976, 10.189], [7.579, 8.41, 7.88], [7.849, 2.363, 8.319], [8.45, 2.56, 12.186], [9.134, 9.117, 5.808], [9.702, 2.163, 13.13], [1.551, 3.405, 7.63], [7.046, 4.236, 9.944], [1.189, 8.236, 9.032], [5.78, 10.06, 12.611], [10.022, 6.03, 10.48], [4.682, 7.764, 12.037], [7.139, 3.821, 8.399], [3.322, 5.503, 11.894], [9.204, 5.132, 5.436], [1.879, 4.871, 11.446], [6.347, 9.361, 5.774], [3.873, 10.435, 6.176], [2.094, 4.71, 9.801], [5.14, 9.176, 11.407], [7.524, 7.031, 5.693], [5.991, 5.575, 11.869], [1.471, 3.585, 12.372], [2.306, 0.413, 6.318], [2.13, 1.442, 10.455], [7.704, 5.474, 6.031], [7.001, 9.549, 8.874], [0.225, 5.644, 5.824], [2.143, 3.384, 6.088], [7.676, 8.526, 6.255], [5.615, 3.677, 7.87], [6.231, 4.824, 5.624], [2.024, 1.841, 5.585], [4.745, 6.509, 9.753], [10.359, 1.297, 8.924], [0.423, 7.21, 5.368], [0.58, 5.734, 7.418], [1.295, 9.807, 5.653], [1.266, 4.502, 5.259], [0.193, 8.676, 6.093], [4.642, 6.3, 11.364], [7.39, 5.08, 11.261], [8.802, 1.469, 9.291], [8.481, 6.237, 10.924], [5.646, 1.149, 12.85], [4.338, 1.686, 12.039], [3.04, 0.749, 11.614], [9.278, 6.881, 21.906], [7.407, 4.642, 15.687], [7.528, 9.634, 23.68], [5.78, 8.345, 23.3], [3.996, 2.904, 19.225], [2.282, 4.361, 21.716], [4.063, 10.463, 19.968], [4.032, 1.951, 23.738], [0.559, 5.56, 20.031], [7.997, 9.836, 15.34], [8.947, 8.301, 17.784], [9.284, 3.102, 23.304], [0.529, 0.517, 22.205], [5.786, 4.353, 21.719], [0.534, 1.951, 23.733], [4.676, 2.393, 16.574], [0.451, 0.241, 20.143], [9.416, 0.304, 17.863], [9.278, 8.346, 23.298], [1.202, 6.826, 18.327], [4.025, 9.635, 23.674], [7.529, 7.193, 23.726], [5.858, 8.317, 18.258], [0.401, 5.954, 16.377], [4.088, 5.363, 20.128], [5.057, 5.572, 15.373], [7.53, 5.762, 22.2], [7.859, 1.597, 18.154], [9.272, 3.061, 17.505], [2.773, 7.886, 18.79], [6.037, 9.653, 19.638], [5.975, 0.859, 18.5], [2.132, 9.543, 19.613], [4.027, 7.195, 23.726], [4.03, 4.39, 23.672], [2.306, 4.123, 19.617], [9.347, 9.465, 19.561], [0.525, 9.636, 23.67], [4.028, 5.764, 22.2], [7.452, 7.061, 18.445], [7.311, 5.634, 20.052], [7.534, 1.949, 23.741], [4.03, 0.517, 22.212], [0.531, 4.392, 23.667], [9.618, 9.383, 16.13], [5.784, 9.604, 21.721], [2.28, 6.884, 21.902], [5.784, 3.099, 23.306], [2.282, 1.631, 21.918], [7.774, 0.382, 20.006], [5.779, 6.877, 21.909], [0.441, 8.258, 19.613], [2.277, 9.607, 21.716], [9.282, 4.356, 21.716], [2.283, 3.103, 23.302], [5.783, 1.628, 21.924], [4.004, 1.224, 18.121], [1.891, 6.878, 14.52], [9.28, 1.632, 21.92], [7.531, 0.514, 22.213], [0.577, 3.054, 19.474], [5.239, 10.496, 16.283], [2.901, 0.222, 15.254], [2.279, 8.347, 23.295], [6.989, 6.985, 16.306], [5.72, 4.353, 19.59], [0.529, 5.766, 22.194], [7.534, 4.39, 23.674], [9.274, 9.607, 21.719], [9.412, 4.186, 19.524], [9.326, 4.593, 16.265], [0.53, 7.196, 23.722], [6.291, 5.613, 16.185], [3.526, 6.15, 14.662], [2.262, 5.163, 18.034], [0.776, 7.179, 15.448], [7.53, 3.124, 19.442], [9.964, 7.726, 14.868], [6.062, 5.255, 17.737], [0.383, 10.479, 14.816], [1.105, 8.192, 16.618], [6.391, 8.937, 16.048], [8.202, 0.979, 14.597], [7.669, 8.339, 20.02], [0.537, 1.373, 18.581], [7.088, 1.772, 16.182], [2.051, 0.377, 12.866], [5.605, 1.394, 15.866], [9.065, 5.576, 18.097], [2.203, 0.452, 18.16], [5.399, 1.636, 14.354], [1.743, 0.594, 14.447]]}, "structure_after_r2SCAN": {"cell_angstrom": [10.5, 10.5, 29.0], "elements": "O O Si O Si O O O O O Si Si O O O O O O O Si O O Si O O O O O Si O O O O Si O Si O Si O O Si O O O Si O O O Si O Si Si Si Si Si O O O O O O O O O Si Si Si Si O Si O Si O O O Hf O O O O O O O Hf Hf O O O O O Hf Hf O O O O O O Hf Hf O O Hf O Hf O O Hf Hf O Hf Hf O O Hf O Hf O O Hf O O O O O O Hf O Hf O O Hf O O O Hf O Hf Hf O O Hf Hf O P Li O P O O O O O Li Li O Li O O P O O O P", "tags": "11101100100001111100010011001010101110101001101101000000001100000111111121221212111222211121221111211111122112211222122221212222112211121122211211111111111111111111", "positions_angstrom": [[10.698, 4.273, 14.403], [10.171, 4.706, 9.493], [1.331, 0.653, 9.313], [2.556, 7.418, 8.729], [0.674, 3.084, 13.479], [7.224, 1.598, 12.308], [2.048, 0.667, 7.902], [3.734, 3.728, 5.968], [1.317, 9.619, 9.853], [0.396, 8.59, 7.684], [4.088, 7.032, 8.379], [5.14, 9.681, 6.85], [4.251, 5.845, 7.291], [1.668, 2.156, 14.376], [3.935, 10.012, 10.881], [8.112, 4.063, 12.373], [0.107, 7.348, 9.815], [0.678, 5.776, 11.69], [7.866, 5.01, 7.579], [4.957, 4.532, 6.653], [5.914, 10.472, 8.051], [8.182, 10.516, 9.396], [1.022, 4.642, 8.542], [4.654, 8.32, 7.589], [9.012, 2.261, 10.675], [6.281, 8.952, 10.208], [7.579, 8.41, 7.88], [7.849, 2.363, 8.319], [8.527, 2.524, 12.162], [9.134, 9.117, 5.808], [9.803, 2.169, 13.133], [1.551, 3.405, 7.63], [7.077, 4.246, 9.946], [1.189, 8.236, 9.032], [5.834, 10.012, 12.672], [10.084, 6.014, 10.512], [4.676, 7.779, 11.993], [7.139, 3.821, 8.399], [3.419, 5.442, 11.811], [9.204, 5.132, 5.436], [1.977, 4.853, 11.373], [6.347, 9.361, 5.774], [3.873, 10.435, 6.176], [2.147, 4.75, 9.728], [5.218, 9.177, 11.421], [7.524, 7.031, 5.693], [6.056, 5.617, 11.87], [1.579, 3.489, 12.177], [2.306, 0.413, 6.318], [2.243, 1.442, 10.414], [7.704, 5.474, 6.031], [7.001, 9.549, 8.874], [0.225, 5.644, 5.824], [2.143, 3.384, 6.088], [7.676, 8.526, 6.255], [5.615, 3.677, 7.87], [6.231, 4.824, 5.624], [2.024, 1.841, 5.585], [4.798, 6.52, 9.727], [10.388, 1.266, 8.908], [0.423, 7.21, 5.368], [0.58, 5.734, 7.418], [1.295, 9.807, 5.653], [1.266, 4.502, 5.259], [0.193, 8.676, 6.093], [4.699, 6.31, 11.341], [7.439, 5.057, 11.285], [8.835, 1.485, 9.291], [8.555, 6.197, 10.988], [5.801, 1.114, 12.891], [4.433, 1.677, 12.178], [3.182, 0.778, 11.57], [10.34, 6.747, 21.993], [8.106, 4.344, 15.875], [8.591, 9.5, 23.767], [6.843, 8.211, 23.387], [5.033, 2.813, 19.352], [3.345, 4.228, 21.804], [5.122, 10.357, 20.047], [5.094, 1.817, 23.826], [1.603, 5.438, 20.105], [8.726, 9.553, 15.678], [10.073, 8.017, 17.975], [10.347, 2.969, 23.392], [1.592, 0.384, 22.293], [6.848, 4.219, 21.807], [1.596, 1.818, 23.82], [5.648, 2.468, 16.738], [1.487, 0.136, 20.211], [10.384, 0.092, 17.922], [10.341, 8.212, 23.386], [2.199, 6.759, 18.367], [5.088, 9.502, 23.761], [8.592, 7.06, 23.814], [6.952, 8.238, 18.29], [1.299, 5.72, 16.441], [5.131, 5.256, 20.222], [5.93, 5.65, 15.626], [8.592, 5.628, 22.287], [8.853, 1.433, 18.06], [10.193, 2.809, 17.258], [3.779, 7.839, 18.75], [7.099, 9.538, 19.719], [7.012, 0.671, 18.487], [3.176, 9.444, 19.694], [5.09, 7.062, 23.813], [5.092, 4.257, 23.759], [3.318, 4.059, 19.671], [10.388, 9.331, 19.672], [1.588, 9.503, 23.758], [5.091, 5.631, 22.287], [8.479, 6.884, 18.596], [8.382, 5.454, 20.175], [8.596, 1.815, 23.828], [5.093, 0.384, 22.299], [1.594, 4.258, 23.755], [10.427, 9.097, 16.248], [6.846, 9.47, 21.809], [3.343, 6.75, 21.989], [6.847, 2.966, 23.394], [3.345, 1.498, 22.005], [8.804, 0.256, 20.073], [6.842, 6.744, 21.997], [1.514, 8.146, 19.745], [3.34, 9.474, 21.803], [10.345, 4.223, 21.804], [3.345, 2.969, 23.389], [6.846, 1.494, 22.012], [5.035, 1.116, 18.227], [2.736, 6.579, 14.541], [10.343, 1.498, 22.008], [8.594, 0.381, 22.3], [1.577, 2.966, 19.411], [5.806, 10.571, 16.357], [3.331, 0.36, 15.026], [3.341, 8.214, 23.383], [8.124, 6.72, 16.447], [6.715, 4.18, 19.705], [1.592, 5.633, 22.282], [8.597, 4.256, 23.762], [10.336, 9.473, 21.807], [10.416, 4.044, 19.646], [10.084, 4.486, 16.297], [1.593, 7.062, 23.809], [7.19, 5.484, 16.374], [4.211, 5.683, 15.179], [3.313, 5.126, 18.1], [1.647, 6.929, 15.484], [8.58, 2.956, 19.383], [10.828, 7.494, 14.934], [6.978, 5.211, 17.941], [0.783, 10.438, 14.858], [2.038, 7.986, 16.596], [7.097, 8.806, 16.367], [9.16, 0.636, 14.72], [8.69, 8.198, 20.133], [1.562, 1.233, 18.587], [7.884, 1.56, 16.038], [2.158, 0.334, 12.772], [6.352, 1.411, 15.879], [9.995, 5.336, 18.196], [3.244, 0.352, 18.24], [5.919, 1.655, 14.408], [2.067, 0.626, 14.348]]}, "run_times": ["melt and quench of 2 cells with the learned potential PET-MAD, 64 runs (164 atoms): 2,331 to 5,961 s each on 4 vCPUs (AMD EPYC, Intel Xeon).", "r²SCAN relaxation, 128 runs (164 atoms): 110 to 1,378 s each on 16 vCPUs (AMD EPYC, Intel Xeon).", "HSE06 single point, 4 runs (164 atoms): 411 to 694 s each on 16 vCPUs (AMD EPYC, Intel Xeon)."]}